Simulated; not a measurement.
{"formula": "Sc2Co6B", "space_group": "I4/mmm", "property": "magnetic ground state among collinear orders", "method": {"name": "r²SCAN", "program": "dft", "known_error": "On metals of V to Ni other than oxides and halides in our tests, it told rightly whether a magnet has a net moment or is an antiferromagnet in 82 of 96, made strong magnets' net moments 14% too large on average, and gave moments to 13 of 22 that have no magnetic order. Its competing phases and elements may have used any of our builds. Put on one zero, their energies agreed within 0.13 meV per atom in nine of ten, but about one magnetic run in fifty ended in another state."}, "notes": ["The moments are spins alone, and a site's is that within a sphere whose radius is about 0.4 of its atom's shortest bond.", "A label such as Co2 counts that element's sites, in the structure's order.", "r²SCAN puts the magnetic metals Cr, Fe and Co too low in energy beside many of their compounds, so one that has been made can seem unstable, most of all where that element is among its competing phases.", "Plain r²SCAN's moments in the antiferromagnetic metals that we tested were about right where the measured ones are large, but 1 to 2 μB too high where those are about 2 μB or less. Plain r²SCAN also gives moments, small or large, to many metals that have no magnetic order."], "caution": "Some of these results are doubtful; see the notes after them.", "structure": {"cell": {"a": 5.21, "c": 7.853}, "sites": [["Sc", "4d", 0, 0.5, 0.25], ["Co", "4e", 0, 0, 0.2493], ["Co", "8h", 0.2681, 0.2681, 0], ["B", "2a", 0, 0, 0]], "relaxed_in": "r²SCAN", "starting_structure": "a calculated one from the Alexandria database"}, "values": {"magnetic_order": "antiferromagnetic", "kind_of_order_is_decided_in_this_method": false, "net_moment_μB_per_formula_unit": 0.0, "site_moments_μB": {"Co2": [1.17, -1.17], "Co1": [0.92, -0.92], "B": [0.06, -0.06]}, "list_of_orders": [{"order": "parallel spins", "energy_meV_per_magnetic_atom": 0}, {"order": "the ground state's order (spins opposed in 2/3 of the Co–Co pairs at 2.51 Å, none at 2.79 Å and none at 3.55 Å)", "energy_meV_per_magnetic_atom": 26}, {"order": "spins opposed in none of the Co–Co pairs at 2.51 Å, half at 2.79 Å and none at 3.55 Å", "energy_meV_per_magnetic_atom": 27}, {"order": "spins opposed in 2/3 of the Co–Co pairs at 2.51 Å, 2/3 at 2.79 Å and none at 3.55 Å", "energy_meV_per_magnetic_atom": 28}]}, "ground_state": {"method": "r²SCAN", "program": "dft", "energy_above_hull_meV_per_atom": 113}, "notes_on_the_results": {"notes": ["By their coarse meshes of k-points, the list's energies can be several meV off.", "The crystal's relaxation began in space group Fm-3m with 9 atoms in the primitive cell, and didn't keep that symmetry.", "The magnetic order is undecided, since the lowest states are too close to rank with confidence. One of them has a net moment of 4.7 μB per formula unit, and the values are for another. Spins are parallel out to 2.42 Å, and opposed in all of the Co1–Co2 pairs at 2.61 Å and in none at 2.78 Å.", "This is the lowest state found from 11 collinear starts. The list's distances and energies, per Co, are from rougher runs with fewer k-points, on the structure relaxed from parallel spins. With the two compared states relaxed and with the full k-points, this state lies 3.1 meV per Co below parallel spins. The list leaves out further states, from +30 up.", "This order ends lower than in the list, after a relaxation that strains the crystal by up to 4.7% and shifts atoms by up to 0.10 Å."]}}